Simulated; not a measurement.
{"formula": "Hf3Pd4Bi2Sb2", "space_group": "I-42m", "property": "spin–orbit splittings at the band edges", "method": {"name": "r²SCAN with spin–orbit coupling", "program": "dft", "known_error": "In our tests on 11 semiconductors with no atom heavier than tellurium, r²SCAN's split-off energies were typically 5% under the measured ones (in Carrier and Wei, arXiv:cond-mat/0403409), while its gaps are usually too narrow, and its spin splittings have had only one test against measurement (Sakano et al., arXiv:1205.3005)."}, "notes": ["The bands, and so the gap, were made self-consistent with spin–orbit coupling, with no atom moved.", "Coordinates of k are in the reciprocal axes of the conventional cell.", "The remaining notes are on the crystal's structure and ground state.", "Without spin–orbit coupling, the gap in r²SCAN of a compound of Pb, Bi or Po can be far wider than the real one, as it is in PbTe and Bi₂Te₃."], "caution": "Some of these results are doubtful; see the notes after them.", "values": {"r²SCAN_gap_without_the_coupling_eV": 0.36, "r²SCAN_gap_with_the_coupling_eV": 0.36, "valence_top_at": "near k = (0.52, 0.48, 0)", "conduction_bottom_at": "zone-boundary point k = (0, 0, 1)", "valence_spin_splitting_meV": 31, "valence_spin_splitting_coefficient_α_eV_Å": 0.53, "conduction_spin_splitting_meV": 0, "conduction_spin_splitting_coefficient_α_eV_Å": 0.24}, "structure": {"cell": {"a": 6.366, "c": 12.676}, "sites": [["Hf", "2a", 0, 0, 0], ["Hf", "4d", 0, 0.5, 0.25], ["Pd", "8i", 0.2375, 0.2375, 0.1334], ["Bi", "4c", 0, 0.5, 0], ["Sb", "4e", 0, 0, 0.2608]], "relaxed_in": "r²SCAN", "starting_structure": "a calculated one from the Open Quantum Materials Database"}, "ground_state": {"method": "r²SCAN", "program": "dft", "energy_above_hull_meV_per_atom": 0, "magnetic_order": "none"}, "notes_on_the_results": {"notes": ["In so narrow a gap the coupling may have inverted the bands, which this calculation doesn't check.", "Without the coupling, neither edge is a threefold level that lies clear of the other bands, so no split-off energy is given.", "Spins at the valence edge: the band's two branches lie 31 meV apart. The edge lies 0.029 Å⁻¹ from the zone-boundary point k = (0.5, 0.5, 0), where time reversal makes them meet, and 7.3 meV higher than the band there. Near that point they part by 2αk, with a linear coefficient α of 0.53 eV Å along [1 −1 0] and next to nothing across it. The spins keep mostly to one axis, along [1 1 0]. Their component along it makes up 100% of their squared length, with each direction of k weighted by its splitting squared. The points that are equivalent to it, or nearly, have other axes, and over them all the share is 50%. Rashba's pattern makes up 51% of the spins' squared length, with the same weights.", "Spins at the conduction edge: the band's two branches lie within 1 meV of each other. Near the zone-boundary point k = (0, 0, 1) they part by 2αk, with a linear coefficient α of 0.24 eV Å across [0 0 1] and next to nothing along it. The spins turn the opposite way to k as k goes round the point, in Dresselhaus's pattern. Their component along any one axis makes up at most 50% of their squared length, with each direction of k weighted by its splitting squared. Rashba's pattern makes up 0% of the spins' squared length, with the same weights."]}, "run_times": {"this_property": ["r²SCAN+SOC single point with band energies (11 atoms, 75 k-points, with a search for the band edges over many further k-points): 56 s on 16 vCPUs (AMD EPYC)."]}}